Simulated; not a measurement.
{"fragment": "SiH3N(CH3)2", "formula": "SiC2H9N", "covered_by": "dmap*, 3 in the cell, or 1.9 a nm²", "abbreviations": {"dmap": "1-dimethylamino-2-propoxide, C5H12NO"}, "face": "NiSi(111)", "about": "Part of a network of reactions for the thermal atomic layer deposition of NiSi on itself. The slab was cut from the crystal at rev-vdW-DF2's lattice (a = 5.156, b = 3.364, c = 5.600 Å), and is 8.2 Å thick, with its lowest 57% of atoms held and Ni and Si outermost. In rev-vdW-DF2 it had the lowest surface energy, by only 1 to 3%, of 39 endings of 9 low-index faces that aren't polar, each in its smallest cell, at chemical potentials midway between those of the film's equilibria with its two neighbouring solids. In rev-vdW-DF2's tests of this slab with Cl, CO and an adatom, a finer k-mesh than the energies' moved an energy of adsorption by up to 0.01 eV (0.8%), a wider cell (where the site was the same) by 0.009 eV (0.7%), and more held layers by 0.03 eV (2.3%), where the percentages are of those energies' mean size.", "method": "Plane-wave PAW DFT in our DFT code. rev-vdW-DF2 made the structures and vibrations, from starts that learned potentials proposed, and r²SCAN+rVV10, optB88-vdW and RPBE are single points on those structures. optB88-vdW is close kin to rev-vdW-DF2, so their agreement shows little. RPBE has no dispersion, so it binds large fragments too weakly, to the slab and to each other. A star marks what is adsorbed. Energies are electronic, with no zero-point energy unless they say so. PET-MAD ran with D3 dispersion. The slab is Ni56Si64, with its lowest 68 atoms held, in a cell of 1.54 nm² by 30 Å, with a dipole correction. Its k-mesh is 2×2 shifted for structures and 3×3 shifted for energies, which are extrapolated from a Gaussian smearing of 0.2 eV. Each energy had a search for lower electronic states. rev-vdW-DF2's also tested for a magnet, and the other methods have spin only where it found one. In a bond or a structure the slab's atoms are marked (s) and the layer's (l), and z is from the slab's highest atom under the layer alone. Atoms count as bonded within 1.22 times the sum of their covalent radii plus 0.1 Å, and hollows of different stacking aren't told apart. Wavenumbers are with the slab held still, so by the reduced mass the stretch of a bond to one of its atoms is too low, by up to about half where that atom is much the lighter. The layer is held still too, so the stretch of a heavy atom's bond to one of its light atoms can be several times too low. The layer's copies are spectators, and whatever the equation names is added to them. Every structure has that same count, which stay whole on the slab but are arranged anew, and its energy is taken against the layer alone, as its own search arranged it, which needn't be the lowest way. What is added can squeeze the spectators into the rest of a small cell, which can cost more than on a wide face at this coverage. Only a metal atom that is added, bare or in a complex, may bond to spectators, and not if one of its ligands is their like. Any other bond to one counts as another species, and so as another step. Whether such a layer would form, or last at a process's temperature, isn't tested here.", "the_layer_alone_in_rev-vdW-DF2": {"copies_by_their_bonds": {"N to 1 Si; O to 1 Si": 3}}, "known_errors": ["Against 9 binding energies of H, O and small molecules on Ru, Rh and Ir, derived from measurements, the mean absolute error was 0.33 eV (29% of the mean size) in rev-vdW-DF2, 0.49 (43%) in r²SCAN+rVV10, 0.33 (29%) in optB88-vdW and 0.29 (25%) in RPBE. In rev-vdW-DF2, all of them were too strong. RPBE's error is mostly that of NH₃ and two alkanes, which it binds too weakly or not at all. In rev-vdW-DF2, 7 differences between them of over 0.2 eV (0.61 on average) were 25% off, and 100% had the right sign. So rev-vdW-DF2 missed our pass mark (0.2 eV and 25%, with differences under 50% off and 85% right in sign). Trends between faces are barely tested. No measured case had a halogen, a precursor or a large ligand, or was on Mo or a compound.", "That check is of clean faces. Among spectators only two values were checked, water's binding among O on Ru and CO's barrier to burning among O on Rh (with 0.44 of a layer, against the measured 0.5), and the mean absolute error was 0.18 eV (20% of the mean size) in rev-vdW-DF2, 0.33 (37%) in r²SCAN+rVV10, 0.18 (21%) in optB88-vdW and 0.27 (30%) in RPBE. These are too few for a pass.", "A lower arrangement may exist. A fragment that is no step's reactant has seldom had such a start.", "Of 161 random states and tops on covered faces, a search twice as long from another seed found one lower by over 0.1 eV for 29 (18%), by 1.12 eV at most, and only a higher one for 25. It found one for 1 of the 2 that had none.", "In 14 random cases with no spin in the narrower cells, VASP's r²SCAN+rVV10 gave the saddles' heights over their two ends within 0.008 eV of this program's on average (1.0% of their mean size), and 0.04 eV at worst."], "search": "The learned potential PET-MAD relaxed 56 starts, and then 56 changes to the lowest. The starts brought the free molecule down onto the layer or into a hole in it, or took its poses from the clean face, so a lower form may lie behind a barrier. Some were set aside, as two spectators came within bonding distance (1 start); it broke up (1 start). Another learned potential relaxed the lowest again. DFT relaxed 5 of the proposed structures.", "reaction": "SiH3N(CH3)2(g) → SiH3N(CH3)2*", "its_energy_eV": {"covered": {"rev-vdW-DF2": -1.0, "r²SCAN+rVV10": -1.13, "optB88-vdW": -1.11, "RPBE": -0.15, "range": "0.98 eV, 116% of their mean size (0.13 eV without RPBE)", "signs": "agree"}, "clean": {"rev-vdW-DF2": -1.21, "r²SCAN+rVV10": -1.4, "optB88-vdW": -1.24, "RPBE": -0.09}}, "rise_from_the_clean_face_eV": {"rev-vdW-DF2": 0.21, "r²SCAN+rVV10": 0.26, "optB88-vdW": 0.12, "RPBE": -0.06, "range": "0.32 eV, 197% of their mean size (0.14 eV without RPBE)", "signs": "differ, but only by RPBE's"}, "in_rev-vdW-DF2": {"bonded": "N to 1 Si; Si to 1 Ni and 1 Si; H to 1 Ni", "bonded_on_the_clean_face": "N to 1 Si", "bonds_to_the_slab_Å": {"N5–Si(s)": [1.96], "Si10–Ni(s)": [2.31], "Si10–Si(s)": [2.73], "H11–Ni(s)": [1.54]}, "own_bonds_Å": {"C1–N5": 1.49, "N5–C6": 1.49, "N5–Si10": 1.88, "Si10–H11": 1.69, "Si10–H12": 1.49, "Si10–H13": 1.5}, "bader_charge_e": -0.16, "bader_charges_e": {"C1": 0.26, "N5": -1.52, "C6": 0.28, "Si10": 2.36}, "work_function_eV": {"the_layer_alone": 2.56, "with_it": 3.12}, "to_the_nearest_spectators_Å": ["H7–H(l) 2.30", "Si10–H(l) 3.04", "Si10–O(l) 3.10"], "structure_Å": "C1 0.00 0.00 2.36; H2 -0.02 -0.02 3.46; H3 -1.01 -0.20 1.97; H4 0.34 0.99 2.01; N5 0.95 -1.04 1.87; C6 2.26 -0.84 2.54; H7 2.60 0.19 2.37; H8 2.14 -1.01 3.62; H9 3.01 -1.53 2.12; Si10 0.32 -2.80 2.06; H11 -0.73 -3.86 1.27; H12 1.56 -3.50 2.49; H13 -0.55 -2.67 3.28; Si(s) 1.02 -1.26 -0.08; Ni(s) -0.27 -3.33 -0.10; H(l) 2.73 2.48 2.35; H(l) 0.80 -5.79 2.16; O(l) -2.52 -1.76 1.38"}, "notes": ["Some of the clean face's values are from a cell of another width.", "SiH3N(CH3)2* is bound differently on the clean face (N to 1 Si), so the two faces' values are of unlike states."], "doubts": ["Some of these results are doubtful; see the notes after them."], "notes_on_the_results": {"doubts": ["In rev-vdW-DF2 1 of 5 starts of SiH3N(CH3)2* didn't stay as they were. The lowest of those became SiH2N(CH3)2* + H*, 0.04 eV above the given state, which may be short-lived.", "In rev-vdW-DF2 1 of 5 starts of SiH3N(CH3)2* on the clean face didn't stay as they were. The lowest of those became SiH2N(CH3)2* + H*, 0.48 eV below the given state, which may be short-lived.", "On PET-MAD 13 of 112 starts of SiH3N(CH3)2* on the clean face broke up, so it may split as it lands. Its state is only the lowest that stayed whole."]}, "run_times": ["a search for a fragment's layers with the learned potential PET-MAD (272 atoms): 9,160 s on 16 vCPUs (AMD EPYC).", "anneals by molecular dynamics, and relaxations with a learned potential, and not DFT (177 atoms): 153 s on one shared H100.", "relaxations with a learned potential, and not DFT, 2 runs (177 to 190 atoms): 2 s each on one shared H100.", "rev-vdW-DF2 relaxation of a slab in our DFT code, 9 runs (177 to 190 atoms): 172 to 843 s each on 16 vCPUs (AMD EPYC, Intel Xeon).", "rev-vdW-DF2 single point on a slab in our DFT code, with a search for lower electronic states, 6 runs (177 to 190 atoms): 72 to 1,631 s each on 16 vCPUs (AMD EPYC, Intel Xeon).", "a search for a fragment's poses with the learned potential PET-MAD (133 atoms): 1,913 s on 16 vCPUs (Intel Xeon).", "a search for a fragment's poses among spectators with the learned potential PET-MAD (190 atoms): 2,003 s on 16 vCPUs (Intel Xeon).", "r²SCAN+rVV10 single point on a slab in our DFT code, with a search for lower electronic states, 4 runs (177 to 190 atoms): 412 to 1,168 s each on 16 vCPUs (AMD EPYC, Intel Xeon).", "optB88-vdW single point on a slab in our DFT code, with a search for lower electronic states, 4 runs (177 to 190 atoms): 128 to 207 s each on 16 vCPUs (AMD EPYC, Intel Xeon).", "RPBE single point on a slab in our DFT code, with a search for lower electronic states, 4 runs (177 to 190 atoms): 86 to 135 s each on 16 vCPUs (AMD EPYC, Intel Xeon).", "rev-vdW-DF2 force constants of an adsorbate by finite differences in our DFT code, 3 runs (190 atoms): 771 to 1,417 s each on 16 vCPUs (AMD EPYC, Intel Xeon).", "rev-vdW-DF2 relaxation with a molecule's height held in our DFT code, with the learned potential PET-MAD choosing the steps, 2 runs (190 atoms): 371 to 493 s each on 16 vCPUs (AMD EPYC, Intel Xeon)."]}